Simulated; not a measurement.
{"formula": "Ca2La2Mg3", "space_group": "Cmmm", "property": "Bader charges", "method": {"name": "r²SCAN, with Bader's analysis of the density", "program": "our DFT code", "known_error": "In our tests on over 100 crystals, our DFT code's and VASP's mean charges of an element differed by 0.01 e in the median, and by about 0.3 e at most, in perchlorates, where our DFT code's match a calculation with all the electrons."}, "notes": ["Sites are numbered by element in the order of the structure's list, and are given only where an element's atoms differ by 0.05 e or more.", "A Bader charge is not an oxidation state: in a salt it's usually smaller, and in an alloy it also counts how the atoms share the space.", "Our own script averages the atoms' charges, and gives any maximum of the density on a bond between two like atoms of a non-metal or metalloid to those atoms.", "Electrons between the atoms, as in an electride, count as an atom's unless the density has a maximum there."], "caution": "The crystal's structure or ground state is in some doubt; see the notes after the results.", "values": {"mean_charges_e": {"Ca": 0.82, "La": 0.63, "Mg": -0.97}, "charges_of_unlike_sites_e": {"Mg1": -0.58, "Mg2": -1.16}, "mean_basin_volumes_Å3": {"Ca": 29.8, "La": 32.9, "Mg": 37.8}}, "structure": {"cell": {"a": 3.998, "b": 30.768, "c": 3.884}, "sites": [["Ca", "4i", 0, 0.1958, 0], ["La", "4i", 0, 0.0653, 0], ["Mg", "2c", 0.5, 0, 0.5], ["Mg", "4j", 0, 0.3694, 0.5]], "relaxed_in": "r²SCAN", "starting_structure": "a calculated one from the Alexandria database"}, "ground_state": {"method": "r²SCAN", "program": "our DFT code", "energy_above_hull_meV_per_atom": 53, "magnetic_order": "antiferromagnetic"}, "notes_on_the_results": {"notes": ["The remaining notes are on the crystal's structure and ground state.", "Only some starts reach its moments, and DFT often gives such a metal moments that the real one lacks, so this one's may not be real."]}, "run_times": {"this_property": ["Our DFT code, r²SCAN single point with Bader charges (7 atoms, 400 k-points, spin-polarised): 6.7 min on 16 vCPUs (AMD EPYC)."]}}